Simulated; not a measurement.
{"formula": "Sc4Ir3Zn", "space_group": "R-3m", "property": "Mössbauer parameters", "of": {"nucleus": "193Ir"}, "method": {"name": "r²SCAN", "program": "dft", "known_error": "These runs use's own PAW data, which differ from the ground state's."}, "notes": ["Spin–orbit coupling is left out, which can move the gradients at and beside Ir. In our tests it moved some heavy elements' by next to nothing, and Bi's in Bi₂Se₃ by over half."], "caution": "Some of these results are doubtful; see the notes after them.", "values": {"sites": {"Ir1": {"isomer_shift_mm_per_s": 1.31, "quadrupole_splitting_mm_per_s": 0.03}, "Ir2": {"isomer_shift_mm_per_s": 1.72, "quadrupole_splitting_mm_per_s": -0.64, "Vzz_1e21_V_per_m2": -4.15, "asymmetry": 0, "Vzz_axis": "along c (towards a neighbouring Sc)"}}, "mean_isomer_shift_mm_per_s": 1.58}, "structure": {"cell": {"a": 4.565, "c": 22.512}, "sites": [["Sc", "6c", 0, 0, 0.1231], ["Sc", "6c", 0, 0, 0.3735], ["Ir", "3a", 0, 0, 0], ["Ir", "6c", 0, 0, 0.2489], ["Zn", "3b", 0, 0, 0.5]], "relaxed_in": "r²SCAN", "starting_structure": "a guess, made by putting other elements into another crystal's structure, and relaxing or resizing it with learned potentials"}, "ground_state": {"method": "r²SCAN", "program": "dft", "energy_above_hull_meV_per_atom": 0, "magnetic_order": "none"}, "notes_on_the_results": {"notes": ["The parameters are for atoms at rest. Velocities are for the γ ray of 73 keV. The splitting has the sign of eQVzz, for the ground level's tabulated quadrupole moment Q of +751 mb (Stone, IAEA, INDC(NDS)-0833, 2021). A site's number counts its element's sites in the structure's order.", "At Ir1, a coarser mesh of k-points changes the quadrupole splitting by 0.01 mm/s.", "So its gradient, in 10²¹ V/m², isn't given as a value: Vzz = +0.174 along c (towards a neighbouring Sc) and η = 0.", "By Löwdin's projections in the DFT code, Ir1's d orbitals hold 8.14 electrons, and dxy + dx²−y² − (dxz + dyz)/2 − dz² is +0.01, with z along the axis of Vzz; Ir2's d orbitals hold 8.15 electrons, and dxy + dx²−y² − (dxz + dyz)/2 − dz² is 0.00, with z along the axis of Vzz. These counts move charge from anions to cations, so they compare only between sites with like neighbours, and to about 0.03 electron. A positive imbalance makes Vzz more positive, but uneven p orbitals, which aren't counted, often outweigh it.", "The isomer shift is against Ir metal, from the density at the nucleus by a straight line that is fitted to the measured shifts of 7 sites. So few sites make the known error itself unsure, and five of them are complex ions, which we calculated in salts of our own choice.", "The remaining notes are on the crystal's structure and ground state.", "Learned potentials relaxed some other structures of this formula and put them higher, and DFT didn't calculate them, so one may still be lower."]}, "run_times": {"this_property": ["r²SCAN single point with electric field gradients (8 atoms, 2,916 k-points): 1.9 min on 4 vCPUs (Intel Xeon).", "r²SCAN single point with electric field gradients on a coarser k-mesh as a check (8 atoms, 1,372 k-points): 31 s on 4 vCPUs (Intel Xeon).", "r²SCAN single point (8 atoms, 864 k-points): 23 s on 4 vCPUs (AMD EPYC).", "Together these used 11 vCPU-minutes."]}}